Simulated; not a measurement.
{"formula": "LaMn4Si2", "space_group": "Cmmm", "property": "relaxed structure and formation energy", "method": {"name": "r²SCAN", "program": "dft", "known_error": "On magnetic metals in our tests, it missed measured formation enthalpies by 0.08 eV per atom and volumes by 2% on average. Its competing phases and elements may have used one too. Put on one zero, their energies agreed within 0.13 meV per atom in nine of ten, but about one magnetic run in fifty ended in another state."}, "notes": ["A learned potential took the relaxation's first steps, and DFT finished it. No distortion of lower symmetry was looked for, except any that an order of spins or orbitals brings, so the crystal may be unstable against one.", "The hull is built from a list of measured and predicted phases of these elements, in the same method. Most of those were relaxed by a learned potential and then loosely by DFT, which in a few left the potential's cell as it was.", "In our tests the cohesive energies of 22 transition metals missed by 0.4 eV per atom on average, and a compound carries its elements' errors in proportion.", "The states at the Fermi level are averaged over about 0.1 eV.", "A label such as Mn1 counts that element's sites, in the structure's order.", "The formation energy is relative to double hcp La, antiferromagnetic δ-Mn (lower in r²SCAN than its usual form) and diamond Si.", "Our list of phases has no other structure of this formula, so none was compared.", "r²SCAN can give a metal moments that are too large, or that the real one lacks, and can choose the wrong order.", "r²SCAN's large moments on Mn made several metals' volumes over 5% too large in our tests."], "caution": "Some of these results are doubtful; see the notes after them.", "values": {"formation_energy_eV_per_atom": -0.41, "energy_above_hull_meV_per_atom": 41, "cohesive_energy_eV_per_atom": 4.15, "band_gap_eV": 0.0, "states_at_fermi_level_per_eV_per_atom": 0.53, "unenhanced_sommerfeld_coefficient_mJ_per_K2_per_mol_of_atoms": 1.24, "density_g_per_cm3": 5.54, "volume_Å3_per_atom": 17.76, "magnetic_order": "antiferromagnetic", "kind_of_order_is_decided_in_this_method": true, "net_moment_μB_per_formula_unit": 0.0, "dimensions_of_bonding": 3, "is_polar": false, "nearest_neighbours_Å": {"Si–Si": 2.49, "Mn–Si": 2.56, "La–Si": 3.2}, "neighbours": {"La": "8 Si at 3.20 Å and 8 Mn (4 at 3.43 and 4 at 3.45 Å)", "Mn1": "2 Si at 2.56 Å, 8 Mn (2 at 2.67, 2 at 2.69 and 4 at 2.95 Å) and 2 La at 3.43 Å", "Mn2": "2 Si at 2.57 Å, 8 Mn (2 at 2.66, 2 at 2.67 and 4 at 2.95 Å) and 2 La at 3.45 Å [1 more Si at 3.15 Å]", "Si": "1 Si at 2.49 Å, 4 Mn (2 at 2.56 and 2 at 2.57 Å) and 4 La at 3.20 Å [1 more Mn at 3.15 Å]"}, "lowest_mixture_of_other_formulas": [{"formula": "LaMn2Si2", "space_group": "I4/mmm", "share_of_atoms": 0.714, "formation_energy_eV_per_atom": -0.631, "structure_is_from": "the Materials Project"}, {"formula": "Mn", "share_of_atoms": 0.286}], "energy_above_that_mixture_meV_per_atom": 41}, "structure": {"cell": {"a": 4.171, "b": 14.287, "c": 4.173}, "sites": [["La", "2a", 0, 0, 0], ["Mn", "4i", 0, 0.3092, 0], ["Mn", "4j", 0, 0.1921, 0.5], ["Si", "4j", 0, 0.4129, 0.5]], "relaxed_in": "r²SCAN", "before_relaxation": {"source": "a calculated one from the Alexandria database", "space_group": "Cmmm", "cell": {"a": 3.958, "b": 13.368, "c": 3.933}, "sites": [["La", "2a", 0, 0, 0], ["Mn", "4i", 0, 0.2968, 0], ["Mn", "4j", 0, 0.2034, 0.5], ["Si", "4j", 0, 0.3992, 0.5]]}}, "notes_on_the_results": {"notes": ["Against the structure on which the magnetic orders were first compared, the lowest one's relaxation strains the crystal by up to 2.7% and shifts atoms by up to 0.06 Å."]}, "run_times": {"relaxation_and_ground_state": ["The learned potential PET-OMat, first guess at the structure, which DFT may not use (7 atoms): 15 s on 4 vCPUs (AMD EPYC).", "r²SCAN single point (7 atoms, 120 k-points, spin-polarised): 2.5 min on 4 vCPUs (AMD EPYC).", "r²SCAN relaxation, 7 runs (spin-polarised): from 14 s (7 atoms, 336 k-points, 4 steps) to 43 s (14 atoms, 192 k-points, 8 steps) on 16 vCPUs (AMD EPYC), summing to 3.0 min.", "r²SCAN single point, 6 runs (7 atoms, 384 k-points, spin-polarised, light settings): 15 to 24 s each on 4 vCPUs (AMD EPYC), summing to 2.0 min.", "r²SCAN single point, 23 runs (spin-polarised): from 10 s to 24 s (both of those: 14 atoms, 192 k-points, light settings) on 16 vCPUs (AMD EPYC), summing to 5.1 min.", "r²SCAN single point with band energies (14 atoms, 396 k-points, bands at 190 k-points, spin-polarised): 47 s on 16 vCPUs (AMD EPYC).", "Together these used 2.7 vCPU-hours."]}}